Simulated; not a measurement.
{"material": "amorphous Fe₆₀Co₂₀B₁₄Zr₆", "nominal_atomic_percent": {"B": 14.0, "Co": 20.0, "Fe": 60.0, "Zr": 6.0}, "how_its_cells_were_made": "The learned potential PET-OMat-S 1.0 cooled 4 melts of about 100 atoms (starting temperature 2600 to 2800 K) at 71 to 76 K/ps, with its pressure corrected to DFT's, to 45% of their starting temperature, and then to 300 K in a few ps. VASP, in r²SCAN at one k-point, with collinear spin from a ferromagnetic start, then relaxed each glass's atoms and volume at 0 K. So fast a quench leaves more disorder than a real glass has, and the composition may really crystallise or unmix.", "cell": "Number 4 of 4. One cell's values scatter about the glass's.", "atoms_in_the_cell": {"B": 14, "Co": 20, "Fe": 60, "Zr": 6}, "structure": {"method": "A learned potential's quench, relaxed in r²SCAN by VASP.", "cubic_cell_side_angstrom": 10.453, "positions_angstrom": {"B": [[5.53, 9.89, 9.82], [1.63, 9.93, 3.93], [6.68, 8.47, 4.94], [3.75, 6.96, 5.81], [4.51, 9.84, 6.63], [4.73, 8.11, 2.55], [3.81, 1.87, 4.79], [6.09, 0.91, 2.48], [2.94, 8.11, 9.13], [0.43, 7.19, 5.03], [5.28, 5.75, 9.6], [7.23, 2.76, 5.44], [0.5, 2.33, 6.92], [9.37, 7.9, 5.32]], "Co": [[1.8, 9.97, 1.82], [10.08, 10.17, 10.45], [2.63, 2.66, 6.45], [5.69, 8.13, 6.73], [3.37, 2.03, 9.1], [4.69, 2.2, 2.89], [7.67, 6.89, 5.85], [3.89, 10.03, 8.69], [8.44, 9.04, 4.0], [9.9, 2.15, 3.36], [6.46, 6.11, 7.98], [4.51, 1.35, 7.01], [1.83, 3.99, 0.02], [9.57, 4.4, 3.46], [2.69, 2.02, 1.2], [2.93, 5.07, 1.95], [7.24, 1.9, 7.28], [3.76, 8.83, 0.53], [8.92, 3.26, 1.45], [1.18, 8.92, 8.39]], "Fe": [[6.38, 9.43, 3.0], [7.65, 8.11, 8.31], [7.61, 10.02, 10.07], [8.59, 1.81, 10.01], [5.15, 7.86, 9.25], [0.51, 8.15, 3.09], [6.26, 10.11, 7.84], [6.08, 8.62, 0.91], [9.11, 6.62, 3.66], [9.74, 5.49, 5.73], [0.29, 1.68, 1.04], [0.55, 9.25, 5.73], [7.65, 5.22, 1.9], [5.92, 1.55, 9.32], [10.25, 10.4, 3.04], [1.29, 8.23, 0.26], [4.68, 0.7, 0.76], [6.52, 6.99, 3.34], [7.25, 6.58, 10.33], [9.97, 4.08, 10.01], [4.04, 6.28, 3.76], [0.64, 1.1, 5.29], [2.7, 7.45, 2.13], [1.94, 0.56, 7.41], [9.25, 3.0, 5.64], [9.94, 7.62, 7.24], [2.07, 0.2, 10.05], [0.94, 2.23, 9.03], [3.05, 0.04, 5.32], [8.07, 9.31, 6.29], [1.39, 5.75, 3.83], [4.66, 8.5, 4.66], [1.63, 6.59, 6.64], [3.05, 8.54, 6.98], [0.62, 4.4, 7.39], [2.33, 8.02, 4.61], [8.91, 5.82, 8.45], [3.13, 6.29, 10.26], [3.14, 3.73, 3.8], [2.68, 4.38, 8.39], [8.17, 0.64, 1.94], [0.98, 3.57, 4.94], [7.46, 4.82, 4.46], [5.51, 4.49, 2.96], [1.05, 6.31, 9.03], [5.52, 5.83, 5.69], [7.37, 2.67, 3.37], [3.97, 10.2, 2.89], [1.08, 3.61, 2.33], [7.38, 4.16, 9.69], [3.94, 6.4, 7.83], [2.03, 1.53, 3.41], [7.58, 4.43, 6.81], [5.11, 6.39, 1.23], [9.19, 3.07, 8.05], [9.59, 7.96, 9.59], [6.66, 2.34, 1.07], [8.68, 0.82, 4.94], [3.18, 4.91, 5.91], [5.27, 3.39, 5.19]], "Zr": [[9.57, 0.24, 7.83], [0.17, 5.97, 1.23], [5.98, 0.58, 5.01], [8.69, 8.32, 1.56], [5.15, 3.83, 7.78], [4.57, 3.73, 0.36]]}}, "density": {"method": "The volume that VASP's r²SCAN gave after the learned potential's quench.", "known_error": "Against 31 measured amorphous metals it was 3% high on average, and its root-mean-square error in a change was 9%.", "g_per_cm3": 7.6}}